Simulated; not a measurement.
{"material": "amorphous Ta₀.₉Ga₀.₁O₂.₄ on monolayer WSe₂", "family": "amorphous insulators on monolayer channels", "design": {"channel": "WSe2", "host": "Ta", "guest": "Ga", "share": 0.1, "nitrogen": 0}, "what": "one periodic stack of amorphous Ta₀.₉Ga₀.₁O₂.₄ and monolayer WSe₂, with two interfaces", "formula": "Ga3Ta31W12H8O86Se24", "method": "A stack is periodic, with one perfect trigonal prismatic sheet of 12 formula units between the two faces of a film of the insulator. The film was melted and quenched alone by the learned potential PET-MAD, with every mass set to 25 u, and four hydrogens on each face, which extra anions balance (two H₂O in an oxide). Restraints kept it within 21 Å, the anions apart, and each hydrogen on an anion near its face. That potential, with D3's dispersion, laid the sheet on the film and set the stack's height. Then r²SCAN+rVV10 relaxed its atoms for up to about eight steps at Γ, and r²SCAN at one other k-point lined up the sheet and the film's middle by the potentials at their atoms. The insulator's edges are medians over 6 cells of the glass alone, which PET-MAD quenched and r²SCAN relaxed. They are from PBE0 with 1/ε∞ of exact exchange, in one snapshot of PET-MAD's zero-point and 300 K vibrations. The sheet is cut from the 2H crystal, as r²SCAN+rVV10 relaxes that. Its edges are the free sheet's in HSE06, each moved as spin–orbit coupling moves r²SCAN's. The code is our DFT code, but for the crystal, the spin–orbit shifts and the glass's ε∞, which are VASP's.", "check_against_measurements": {"summary": "This method failed its check, against 20 barriers for holes by photoemission on MoS₂ and WS₂ of one or more layers. A change of insulator was 1.31 eV off (root mean square), where 0.5 was allowed and predicting no change gives 1.28. The values were 1.0 eV off, and the worst, one each of TiO₂ and ZnO, 2.5 eV. Three changes of channel on silica were 0.95 eV off, against 0.57. Six conduction edges by internal photoemission were from 0.4 eV too low to 1.4 eV too high. These figures are from before hydrogen was tethered to the anions in the melt. The channel's gap, which the barrier for electrons subtracts, is unchecked, as are the density, the permittivity and the bonds.", "properties": {}}, "caveats": ["The barriers rest on the dipoles of the film's faces, which the potential and the assumed amount of hydrogen set, and the standard errors leave that out. The potential feels no long-range field, and nothing keeps a film unpolarised. So a stack's barriers are for the film's middle, between faces whose own can differ by 2 eV. An insulator that is grown on a sheet may meet it quite differently, and its screening of the sheet's gap isn't included.", "A stack has a gap if r²SCAN gives it over 0.3 eV at its one k-point. The others are averaged in, and the mean is unsound if they are the majority.", "By our own rule, a cell is partly crystallised if its cations' strongest Bragg peak is over half a perfect crystal's. Glassy ones have 0.15 to 0.4 of it, and some lie between.", "The hybrid's gaps of these glasses can miss those of real films by about 2 eV either way. Silica's is 9.9 eV against a measured 8.9 (Afanas'ev and Stesmans, 2000).", "The quick quench leaves defects in some films, such as molecules of water, or silicon with under four anions."], "this_stack": {"electron_barrier_ev": 0.635, "hole_barrier_ev": 3.259, "r2scan_gap_at_one_k_point_ev": 1.756}, "mean_of_all_stacks": {"electron_barrier_ev": 0.244, "hole_barrier_ev": 3.649, "percent_with_a_gap": 100.0}, "partly_crystallised": false, "strongest_bragg_peak_of_the_cations": 0.214, "closest_pair_across_without_hydrogen": {"atoms": "Se–O", "angstrom": 2.97}, "hydrogens_on_no_anion": 0, "oxygens_with_two_or_more_hydrogens": 1, "quench_ps": 14.1, "structure_from_learned_potential": {"lattice_angstrom": [[11.424, 0.0, 0.0], [-5.712, 9.894, 0.0], [0.0, 0.0, 26.075]], "sites_fractional": [["W", 0.1668, 0.6797, 0.0627], ["Se", 0.8332, 0.3464, 0.9979], ["Se", 0.8337, 0.3477, 0.125], ["W", 0.333, 0.0124, 0.0625], ["Se", 0.001, 0.6805, 0.9986], ["Se", 0.9994, 0.6788, 0.1264], ["W", 0.1648, 0.178, 0.0615], ["Se", 0.8332, 0.8455, 0.999], ["Se", 0.8342, 0.8467, 0.1271], ["W", 0.3313, 0.5113, 0.0626], ["Se", 0.9983, 0.1783, 0.9982], ["Se", 0.9998, 0.1801, 0.1258], ["W", 0.5002, 0.8477, 0.0637], ["Se", 0.1674, 0.5136, 0.9984], ["Se", 0.1655, 0.5119, 0.1262], ["W", 0.4994, 0.346, 0.062], ["Se", 0.1664, 0.0114, 0.9983], ["Se", 0.1668, 0.0135, 0.1262], ["W", 0.6688, 0.6795, 0.0634], ["Se", 0.3326, 0.3462, 0.9981], ["Se", 0.3304, 0.3437, 0.1247], ["W", 0.833, 0.0122, 0.0627], ["Se", 0.5013, 0.6807, 0.0014], ["Se", 0.4992, 0.6779, 0.1267], ["W", 0.667, 0.1799, 0.062], ["Se", 0.3343, 0.846, 0.9992], ["Se", 0.3325, 0.8465, 0.1269], ["W", 0.8336, 0.5136, 0.0618], ["Se", 0.4996, 0.179, 0.9984], ["Se", 0.5004, 0.1804, 0.1256], ["W", 0.9999, 0.8461, 0.0627], ["Se", 0.6663, 0.5133, 0.9985], ["Se", 0.6664, 0.5109, 0.1262], ["W", 0.9998, 0.3464, 0.0618], ["Se", 0.6662, 0.0118, 0.9989], ["Se", 0.6677, 0.0149, 0.1267], ["O", 0.6736, 0.221, 0.5342], ["O", 0.5144, 0.3625, 0.4955], ["Ta", 0.3781, 0.7999, 0.735], ["O", 0.6139, 0.9753, 0.2632], ["O", 0.8499, 0.0845, 0.5051], ["Ta", 0.0814, 0.1667, 0.318], ["O", 0.8301, 0.1211, 0.7105], ["Ta", 0.8526, 0.2852, 0.674], ["Ta", 0.6537, 0.7136, 0.5725], ["O", 0.5202, 0.5503, 0.7439], ["O", 0.0078, 0.4779, 0.7717], ["Ta", 0.0304, 0.6154, 0.3705], ["O", 0.4241, 0.4732, 0.4259], ["O", 0.0228, 0.0045, 0.6863], ["Ta", 0.357, 0.8775, 0.5002], ["O", 0.4607, 0.3885, 0.2207], ["Ta", 0.3244, 0.4711, 0.3706], ["O", 0.7177, 0.3425, 0.6352], ["O", 0.3782, 0.6711, 0.781], ["O", 0.2021, 0.5537, 0.3728], ["O", 0.479, 0.2249, 0.5972], ["O", 0.3864, 0.0728, 0.5079], ["O", 0.7947, 0.7808, 0.6276], ["O", 0.0102, 0.7506, 0.6702], ["O", 0.182, 0.7263, 0.7413], ["O", 0.8832, 0.1316, 0.3092], ["O", 0.7513, 0.0655, 0.3996], ["Ta", 0.5969, 0.4116, 0.6391], ["Ta", 0.0182, 0.138, 0.7205], ["O", 0.9656, 0.8243, 0.4578], ["O", 0.4678, 0.1523, 0.2481], ["O", 0.0073, 0.9854, 0.3391], ["O", 0.5647, 0.6267, 0.5107], ["O", 0.0029, 0.4854, 0.2401], ["O", 0.0337, 0.2648, 0.6645], ["Ta", 0.727, 0.6441, 0.7507], ["O", 0.9489, 0.5204, 0.5433], ["O", 0.1933, 0.9898, 0.6042], ["O", 0.3933, 0.4234, 0.3156], ["O", 0.0329, 0.5813, 0.878], ["O", 0.7035, 0.5289, 0.6928], ["O", 0.6666, 0.6198, 0.8203], ["Ga", 0.6171, 0.1382, 0.2561], ["O", 0.7806, 0.582, 0.4924], ["O", 0.6254, 0.8688, 0.5863], ["Ta", 0.6057, 0.5342, 0.458], ["O", 0.4348, 0.2069, 0.3538], ["O", 0.1386, 0.0767, 0.5075], ["O", 0.4873, 0.2516, 0.7671], ["O", 0.6997, 0.1991, 0.3242], ["O", 0.3742, 0.7491, 0.2765], ["O", 0.8388, 0.2845, 0.8526], ["Ta", 0.0068, 0.4329, 0.8373], ["O", 0.435, 0.3511, 0.6792], ["Ta", 0.9824, 0.876, 0.622], ["O", 0.7951, 0.1972, 0.6076], ["O", 0.1904, 0.7591, 0.342], ["O", 0.628, 0.8277, 0.8187], ["Ta", 0.8909, 0.3401, 0.5405], ["O", 0.0414, 0.331, 0.5597], ["Ta", 0.7243, 0.1111, 0.4625], ["Ta", 0.2745, 0.1233, 0.5576], ["O", 0.5718, 0.8822, 0.7226], ["Ta", 0.5708, 0.145, 0.7475], ["O", 0.5588, 0.1028, 0.6765], ["O", 0.6229, 0.3855, 0.3001], ["O", 0.7671, 0.8168, 0.7374], ["O", 0.8915, 0.6408, 0.7649], ["O", 0.62, 0.1962, 0.4298], ["O", 0.0807, 0.3192, 0.277], ["O", 0.7454, 0.8618, 0.3399], ["Ta", 0.9685, 0.684, 0.5004], ["O", 0.163, 0.2802, 0.3732], ["O", 0.8733, 0.3077, 0.4715], ["O", 0.1397, 0.3891, 0.8495], ["O", 0.6406, 0.5356, 0.5896], ["O", 0.2053, 0.2488, 0.743], ["O", 0.9748, 0.4745, 0.6732], ["O", 0.4614, 0.9662, 0.5839], ["O", 0.4489, 0.6639, 0.3592], ["O", 0.6619, 0.4426, 0.4054], ["O", 0.4431, 0.6209, 0.8859], ["O", 0.175, 0.8132, 0.5078], ["O", 0.7885, 0.247, 0.2305], ["O", 0.7111, 0.698, 0.4151], ["Ta", 0.918, 0.3248, 0.283], ["Ta", 0.009, 0.6267, 0.7164], ["O", 0.923, 0.4412, 0.3402], ["O", 0.2265, 0.1749, 0.2805], ["Ta", 0.4407, 0.773, 0.6019], ["O", 0.7947, 0.8302, 0.5261], ["O", 0.408, 0.969, 0.759], ["O", 0.337, 0.8004, 0.4348], ["Ta", 0.6192, 0.2981, 0.3621], ["O", 0.5592, 0.9721, 0.4862], ["O", 0.2523, 0.2594, 0.5872], ["O", 0.0228, 0.6113, 0.4409], ["Ga", 0.0771, 0.2203, 0.5982], ["Ta", 0.8746, 0.8344, 0.3865], ["O", 0.7476, 0.2944, 0.7301], ["O", 0.9216, 0.0576, 0.7826], ["O", 0.9755, 0.7773, 0.5641], ["Ta", 0.6973, 0.9917, 0.3302], ["Ta", 0.353, 0.7582, 0.3653], ["O", 0.4705, 0.6292, 0.6093], ["Ta", 0.9417, 0.9815, 0.4983], ["Ta", 0.3965, 0.3509, 0.7503], ["Ga", 0.5447, 0.228, 0.486], ["O", 0.5114, 0.9256, 0.3554], ["Ta", 0.4272, 0.2784, 0.2811], ["Ta", 0.5881, 0.1416, 0.6026], ["O", 0.345, 0.73, 0.5405], ["O", 0.934, 0.7078, 0.3618], ["O", 0.347, 0.7627, 0.6644], ["Ta", 0.7227, 0.9555, 0.7685], ["Ta", 0.4955, 0.623, 0.8192], ["O", 0.6647, 0.0869, 0.7928], ["O", 0.3746, 0.423, 0.8156], ["O", 0.9153, 0.9912, 0.4279], ["O", 0.9821, 0.0326, 0.5862], ["H", 0.405, 0.6845, 0.2729], ["H", 0.0959, 0.5519, 0.2462], ["H", 0.4565, 0.8369, 0.2673], ["H", 0.4591, 0.4706, 0.2266], ["H", 0.2246, 0.3936, 0.8381], ["H", 0.4612, 0.645, 0.922], ["H", 0.7716, 0.2068, 0.8322], ["H", 0.0002, 0.6418, 0.8696]]}, "structure_after_r2scan": {"lattice_angstrom": [[11.424, 0.0, 0.0], [-5.712, 9.894, 0.0], [0.0, 0.0, 26.075]], "sites_fractional": [["W", 0.1639, 0.7262, 0.0661], ["Se", 0.8304, 0.3931, 0.0013], ["Se", 0.8297, 0.3939, 0.1297], ["W", 0.3301, 0.0595, 0.0658], ["Se", 0.9975, 0.7267, 0.002], ["Se", 0.9964, 0.7259, 0.1299], ["W", 0.1628, 0.2261, 0.0658], ["Se", 0.8304, 0.8934, 0.0021], ["Se", 0.8307, 0.8932, 0.1306], ["W", 0.3287, 0.5583, 0.0661], ["Se", 0.9957, 0.2258, 0.002], ["Se", 0.9966, 0.2264, 0.1302], ["W", 0.4959, 0.894, 0.0663], ["Se", 0.1635, 0.5592, 0.002], ["Se", 0.1629, 0.5591, 0.1304], ["W", 0.4962, 0.3934, 0.0655], ["Se", 0.1632, 0.0596, 0.0019], ["Se", 0.164, 0.0602, 0.1302], ["W", 0.665, 0.7266, 0.0663], ["Se", 0.329, 0.3926, 0.0015], ["Se", 0.3289, 0.3924, 0.1296], ["W", 0.8296, 0.0593, 0.0664], ["Se", 0.4972, 0.7268, 0.0035], ["Se", 0.4966, 0.7261, 0.1301], ["W", 0.6637, 0.2271, 0.0655], ["Se", 0.3298, 0.8928, 0.0018], ["Se", 0.3296, 0.8934, 0.1305], ["W", 0.8299, 0.5595, 0.0655], ["Se", 0.4964, 0.2265, 0.0015], ["Se", 0.497, 0.2274, 0.1292], ["W", 0.9969, 0.8934, 0.0661], ["Se", 0.6634, 0.5602, 0.0016], ["Se", 0.6634, 0.5587, 0.1299], ["W", 0.9962, 0.3929, 0.066], ["Se", 0.6633, 0.0595, 0.002], ["Se", 0.6621, 0.0604, 0.1299], ["O", 0.6764, 0.2098, 0.5326], ["O", 0.5056, 0.3396, 0.4961], ["Ta", 0.3873, 0.7961, 0.7344], ["O", 0.6147, 0.9539, 0.2584], ["O", 0.8515, 0.0668, 0.5023], ["Ta", 0.0771, 0.1475, 0.3161], ["O", 0.8387, 0.12, 0.7101], ["Ta", 0.8547, 0.2792, 0.6736], ["Ta", 0.6564, 0.7026, 0.572], ["O", 0.5242, 0.5459, 0.7421], ["O", 0.0103, 0.4875, 0.7765], ["Ta", 0.0129, 0.5843, 0.363], ["O", 0.4161, 0.4581, 0.4279], ["O", 0.0296, 0.9969, 0.6818], ["Ta", 0.3547, 0.8579, 0.4949], ["O", 0.4602, 0.3691, 0.2244], ["Ta", 0.3168, 0.4468, 0.3707], ["O", 0.7259, 0.3367, 0.635], ["O", 0.388, 0.6707, 0.782], ["O", 0.1867, 0.5265, 0.3701], ["O", 0.4852, 0.2151, 0.597], ["O", 0.3903, 0.0551, 0.5049], ["O", 0.8021, 0.7687, 0.6256], ["O", 0.0207, 0.7428, 0.6665], ["O", 0.1908, 0.7262, 0.7406], ["O", 0.8748, 0.1079, 0.3114], ["O", 0.7376, 0.0341, 0.3974], ["Ta", 0.5993, 0.4004, 0.6383], ["Ta", 0.0273, 0.1309, 0.717], ["O", 0.9622, 0.8052, 0.4538], ["O", 0.4667, 0.1301, 0.2469], ["O", 0.9987, 0.9641, 0.3367], ["O", 0.5632, 0.6106, 0.5115], ["O", 0.0031, 0.4926, 0.2726], ["O", 0.0387, 0.2518, 0.6605], ["Ta", 0.7318, 0.6399, 0.7478], ["O", 0.9537, 0.5062, 0.5383], ["O", 0.1996, 0.9812, 0.5986], ["O", 0.3929, 0.394, 0.321], ["O", 0.0352, 0.5718, 0.8869], ["O", 0.7067, 0.519, 0.6919], ["O", 0.6734, 0.6152, 0.8177], ["Ga", 0.6165, 0.1162, 0.2513], ["O", 0.7772, 0.5649, 0.491], ["O", 0.6307, 0.8582, 0.5853], ["Ta", 0.5995, 0.5172, 0.4576], ["O", 0.4487, 0.1885, 0.352], ["O", 0.141, 0.061, 0.5031], ["O", 0.4946, 0.2499, 0.7668], ["O", 0.6893, 0.1654, 0.321], ["O", 0.3583, 0.7257, 0.2715], ["O", 0.8462, 0.2808, 0.8536], ["Ta", 0.0116, 0.4347, 0.841], ["O", 0.4385, 0.3454, 0.6781], ["Ta", 0.9901, 0.8641, 0.6181], ["O", 0.8017, 0.1907, 0.6061], ["O", 0.1783, 0.735, 0.3394], ["O", 0.639, 0.8251, 0.8174], ["Ta", 0.8932, 0.3246, 0.5373], ["O", 0.0439, 0.3155, 0.5558], ["Ta", 0.7232, 0.0903, 0.4597], ["Ta", 0.2803, 0.1147, 0.5517], ["O", 0.5799, 0.8785, 0.7206], ["Ta", 0.5796, 0.1431, 0.7478], ["O", 0.5791, 0.1036, 0.677], ["O", 0.6283, 0.3719, 0.2983], ["O", 0.7696, 0.8111, 0.7334], ["O", 0.9011, 0.6476, 0.7615], ["O", 0.6265, 0.1823, 0.4283], ["O", 0.0676, 0.2964, 0.2781], ["O", 0.7341, 0.8331, 0.3368], ["Ta", 0.9661, 0.665, 0.4956], ["O", 0.1541, 0.2547, 0.3729], ["O", 0.8743, 0.2873, 0.4687], ["O", 0.1472, 0.3934, 0.8502], ["O", 0.6437, 0.5241, 0.5891], ["O", 0.2113, 0.2436, 0.7416], ["O", 0.9847, 0.4659, 0.6757], ["O", 0.4707, 0.9582, 0.588], ["O", 0.4336, 0.6354, 0.3535], ["O", 0.6517, 0.4225, 0.4064], ["O", 0.4616, 0.6226, 0.887], ["O", 0.1728, 0.7944, 0.5016], ["O", 0.7944, 0.2414, 0.232], ["O", 0.7041, 0.6788, 0.4154], ["Ta", 0.8999, 0.295, 0.2907], ["Ta", 0.0179, 0.6236, 0.7164], ["O", 0.8713, 0.3921, 0.3508], ["O", 0.2253, 0.1552, 0.2805], ["Ta", 0.4452, 0.7651, 0.6013], ["O", 0.7941, 0.8144, 0.524], ["O", 0.4171, 0.9669, 0.7564], ["O", 0.3363, 0.7769, 0.4313], ["Ta", 0.6364, 0.2921, 0.3595], ["O", 0.5586, 0.9556, 0.4861], ["O", 0.2554, 0.2477, 0.5826], ["O", 0.0126, 0.5931, 0.4336], ["Ga", 0.0797, 0.2058, 0.5947], ["Ta", 0.8664, 0.8133, 0.3829], ["O", 0.7574, 0.294, 0.7314], ["O", 0.9284, 0.0473, 0.7788], ["O", 0.9793, 0.7659, 0.5593], ["Ta", 0.6847, 0.963, 0.3268], ["Ta", 0.3376, 0.7308, 0.3604], ["O", 0.474, 0.6203, 0.609], ["Ta", 0.9418, 0.9623, 0.4951], ["Ta", 0.4027, 0.347, 0.7496], ["Ga", 0.548, 0.2138, 0.483], ["O", 0.4992, 0.8965, 0.3504], ["Ta", 0.4256, 0.2526, 0.2821], ["Ta", 0.5963, 0.1349, 0.6016], ["O", 0.3475, 0.7219, 0.5401], ["O", 0.9203, 0.682, 0.357], ["O", 0.3524, 0.7495, 0.6646], ["Ta", 0.7305, 0.9508, 0.7669], ["Ta", 0.5037, 0.6186, 0.8195], ["O", 0.6712, 0.0812, 0.7921], ["O", 0.3817, 0.4206, 0.8149], ["O", 0.9066, 0.9685, 0.425], ["O", 0.9849, 0.0181, 0.5821], ["H", 0.3836, 0.6581, 0.2645], ["H", 0.0817, 0.528, 0.2507], ["H", 0.4406, 0.8113, 0.2618], ["H", 0.5082, 0.4658, 0.2287], ["H", 0.229, 0.3927, 0.8388], ["H", 0.4703, 0.6566, 0.9219], ["H", 0.7805, 0.2035, 0.8329], ["H", 0.0041, 0.6359, 0.8892]]}, "definitions": "The barrier for holes is the channel's valence edge less the insulator's, and that for electrons is the insulator's conduction edge less the channel's. By our own rule, the glass's valence edge passes over one filled level for every 20 anions, which in oxides usually puts it 0.2 to 0.7 eV under the highest, and with nitrogen can put it further. Its conduction edge passes over up to as many empty levels that are spread over fewer than ten atoms.", "run_times": ["r²SCAN and HSE06 on the channel in our DFT code, 2 runs (3 to 12 atoms): 24 to 45 s each on 16 vCPUs (AMD EPYC, Intel Xeon).", "melt, quench and vibrations of the glass with PET-MAD, 6 runs (102 atoms): 1,835 to 2,426 s each on 4 vCPUs (AMD EPYC).", "r²SCAN relaxation of the glass in our DFT code, 6 runs (102 atoms): 229 to 603 s each on 16 vCPUs (AMD EPYC).", "levels of the glass in our DFT code, once with HSE06 and twice with dielectric-dependent PBE0, 6 runs (102 atoms): 253 to 460 s each on 16 vCPUs (AMD EPYC, Intel Xeon).", "melt and quench of the film with PET-MAD, 16 runs (128 atoms): 971 to 2,256 s each on 4 vCPUs (AMD EPYC, Intel Xeon).", "relaxation of the sheet on the film with PET-MAD and D3, 16 runs (164 atoms): 318 to 765 s each on 4 vCPUs (AMD EPYC, Intel Xeon).", "r²SCAN+rVV10 relaxation of the stack in our DFT code, 16 runs (164 atoms): 89 to 148 s each on 16 vCPUs (AMD EPYC)."]}